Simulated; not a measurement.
{"formula": "LiCdNbO4", "space_group": "Cmcm", "property": "band gap", "method": {"name": "HSE06, without phonons or spin–orbit coupling, but for the values that name the coupling", "program": "dft"}, "notes": ["Coordinates of k are in the reciprocal axes of the conventional cell."], "structure": {"cell": {"a": 6.154, "b": 9.178, "c": 6.535}, "sites": [["Li", "4c", 0, 0.3378, 0.25], ["Cd", "4a", 0, 0, 0], ["Nb", "4c", 0, 0.6434, 0.25], ["O", "8f", 0, 0.2468, 0.5151], ["O", "8g", 0.2311, 0.5104, 0.25]], "relaxed_in": "r²SCAN", "starting_structure": "a calculated one from the Alexandria database"}, "values": {"band_gap_eV": 5.04, "gap_type": "indirect", "valence_top_at": "zone-boundary point k = (0, 1, 0)", "conduction_bottom_at": "Γ", "least_direct_gap_eV": 5.38, "least_direct_gap_at": "Γ", "band_gap_with_spin_orbit_eV": 5.04}, "ground_state": {"method": "r²SCAN", "program": "dft", "energy_above_hull_meV_per_atom": 59, "band_gap_eV": 4.04, "magnetic_order": "none"}, "notes_on_the_results": {"notes": ["Spin–orbit coupling doesn't change the gap in r²SCAN on this structure, and so is taken not to change HSE06's."], "on_the_method": {"known_error": "In our tests on 35 oxides of early transition metals to which it gave over 4 eV, HSE06's gap was always wider than the measured one, mostly an edge of absorption, by 1.0 eV on average."}}, "run_times": {"this_property": ["HSE06 single point with band energies (14 atoms, 36 k-points, bands at 3 k-points): 16 s on 16 vCPUs (Intel Xeon).", "r²SCAN+SOC single point with band energies (14 atoms, 48 k-points, with a search for the band edges over many further k-points): 8 s on 16 vCPUs (Intel Xeon).", "Together these used 6.4 vCPU-minutes.", "Of these, the runs added for a study of the band edges with spin–orbit coupling (methods run: r²SCAN+SOC) used 2.1 vCPU-minutes.", "A calculation may also rest on runs that weren't added for it."]}}